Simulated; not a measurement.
{"formula": "Ba2Ca4Rh", "space_group": "I4/mmm", "property": "magnetic ground state among collinear orders", "method": {"name": "r²SCAN", "program": "dft", "known_error": "On metals with no moment on V to Ni or in an f shell in our tests, it told rightly whether a magnet has a net moment or is an antiferromagnet in 4 of 7, gave moments to 7 of 18 that have no magnetic order, and made weak magnets' moments several times too large. Its competing phases and elements may have used any of our builds. Put on one zero, their energies agreed within 0.13 meV per atom in nine of ten, but about one magnetic run in fifty ended in another state."}, "notes": ["The moments are spins alone, and a site's is that within a sphere whose radius is about 0.4 of its atom's shortest bond.", "r²SCAN can give a metal moments that are too large, or that the real one lacks, and can choose the wrong order."], "caution": "Some of these results are doubtful; see the notes after them.", "values": {"magnetic_order": "ferromagnetic", "kind_of_order_is_decided_in_this_method": true, "net_moment_μB_per_formula_unit": 1.04, "magnetisation_T": 0.037, "site_moments_μB": {"Ba": 0.09, "Rh": 0.11}, "spin_polarisation_at_fermi_level_percent": -25, "list_of_orders": [{"order": "parallel spins", "energy_meV_per_magnetic_atom": 0}, {"order": "no moments", "energy_meV_per_magnetic_atom": 97}]}, "structure": {"cell": {"a": 5.63, "c": 20.886}, "sites": [["Ba", "4e", 0, 0, 0.3301], ["Ca", "4c", 0, 0.5, 0], ["Ca", "4e", 0, 0, 0.1279], ["Rh", "2a", 0, 0, 0]], "relaxed_in": "r²SCAN", "starting_structure": "a calculated one from the Alexandria database"}, "ground_state": {"method": "r²SCAN", "program": "dft", "energy_above_hull_meV_per_atom": 82}, "notes_on_the_results": {"notes": ["By their coarse meshes of k-points, the list's energies can be several meV off.", "The polarisation is averaged over about 0.1 eV, and is negative since it favours the minority spin.", "This is the lowest state found from four collinear starts. The list's distances and energies, per Rh, are from rougher runs with fewer k-points, on the structure relaxed from parallel spins. With the two compared states relaxed and with the full k-points, the best other state lies 71 meV per Rh higher. Most of the moment lies outside the spheres of the atoms that count as magnetic, so these energies aren't couplings between those atoms' spins."]}}